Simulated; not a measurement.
{"series": "Selective deposition: a molecule's loss from a layer of each inhibitor on bare Cu(111), by H₂ [hydrogen]", "what_changes": "the inhibitor", "about": "These values are gathered from the members' own records, and the series may have further members that aren't given here. A pair of members is compared in the methods that have both. The methods disagree on it if two put it in opposite orders, each by more than any stated margin, and it's otherwise too close to tell if one is within that margin. Signs are counted likewise. A percentage is null where the mean size is within the margin. Agreement between methods doesn't show that they're right.", "quantities": [{"quantity": "the energy of the fastest reaction's top, from the reactants, in eV", "methods_and_checks": ["Each member is the first loss from one small, full layer, of a molecule from its better-held half (or of the nearest pairs, for a disulfide). A molecule's going back as it came is left out of the losses by heat. Which sorts were searched depends on what lies near those molecules, such as a proton of the face's, so a difference between members may be their packings' doing. A lower path, or another reaction altogether, may exist. Plane-wave PAW DFT on slabs in the DFT code. Learned potentials proposed the structures, r²SCAN+rVV10 converged them, and any other method is a single point on those. Energies have no zero-point terms. The fastest of the searched reactions is taken for each member, by transition-state theory at 250 °C and 10 Pa, so its sort can change along the series. No rate can exceed the gas's collisions with a site. A star marks what is bound to the surface, and an amorphous face is one small patch, whose sites may not be typical. A product can fall back until its by-product leaves, or until a further step uses it up, which is assumed to take a second. An H atom that splits off an arriving molecule on a metal is assumed not to return. This method's transition states missed our check against measurements: r²SCAN+rVV10 put 18 of 19, mostly of small molecules on silicon and metals, lower against the gas than experiments do, and was off by 0.38 eV on average (76% of their mean size, or 3.7 decades in a rate at 250 °C), and rev-vdW-DF2 by 0.30 eV (59%). A second check judged r²SCAN+rVV10's mean errors by pass marks that we fixed beforehand. Its measurements are mostly of small molecules, and its desorptions mostly of weakly bound ones, near 200 K. The 55 free-energy barriers to desorption from metals were 22% off, mostly too high, which passes, but is no better than guessing one value for all (rev-vdW-DF2 was 30% off, mostly too low, and misses). Without Au and Ag r²SCAN+rVV10's error is 32%, which would miss. The 31 on bare oxides and graphite were 18% off, which passes (rev-vdW-DF2 was 29% off, and misses). The 20 prefactors of desorption were 1.5 decades off, mostly too high, which only just passes, but is no better than guessing one value for all. The 16 free-energy barriers to a first reaction on metals were 26% off, mostly too low, which misses (rev-vdW-DF2 was 26% off, mostly too low, and misses). The 14 free-energy barriers to a layer's decomposition on metals were 51% off, mostly too high, which misses, and is no better than guessing one value for all (rev-vdW-DF2 was 50% off, and misses). The worst was four times too high, in a perfect layer that left its fragments no free site, and 3 more layers gave no value. The 10 chances that a precursor reacts at a collision were 4.2 decades off, too high in 8, which misses, and is no better than guessing one value for all (rev-vdW-DF2 was 4.0 decades off, too high in 8, and misses). About half of those references are our estimates from the dose that saturates a face, whereas the calculation is for its best site. The 12 chances that H₂ or CH₄ reacts at a collision with a metal were 1.6 decades off, too high in 12, which passes (rev-vdW-DF2 was 1.0 decades off, too high in 10, and passes). The 43 full layers' densities were 27% off, which misses. On metals the outcome was right for 42 of 43 molecules that react on heating, and 18 of 27 that leave whole, which misses. Another 5 of its slowest cases hadn't ended. No rate was checked for a precursor of Mo, Ru or Hf, on a native oxide, or for any precursor on a layer. These are calculated steps on ideal slabs, and no forecast of whether or where a film grows, even where the methods agree. A rule that we built on such steps called 22 of 50 published cases of selective deposition rightly (44%), where always saying “no selectivity” gets 25."], "members": [{"member": "AcOH [acetic acid]", "note": "C₂H₃O₂* + H₂ → AcOH + H*. A stretch of its way has no located saddle, and a higher one may lie there. Its cell is the wider one. ", "r²SCAN+rVV10": 0.69, "rev-vdW-DF2": 0.73, "optB88-vdW": 0.78}, {"member": "BuNH₂ [butylamine]", "note": "C₄H₁₀N* + H₂ → BuNH₂ + H*. A stretch of its way has no located saddle, and a higher one may lie there. Its top has no imaginary vibration among the atoms that were moved, so it's very flat, or needs more of the face to move. Its saddle is very loose, or another motion's. An estimate of a top's vibrations is raised by 0.07 eV at 500 K, which is the median excess of the calculated ones in like losses. Its cell is the wider one.", "r²SCAN+rVV10": 0.69, "rev-vdW-DF2": 0.73, "optB88-vdW": 0.72}, {"member": "BuPO₃H₂ [butylphosphonic acid]", "note": "C₄H₁₀O₃P* + H₂ → BuPO₃H₂ + H*. Its saddle is very loose, or another motion's. In r²SCAN+rVV10 its products lie 0.74 eV above that top, which can matter more to its rate. Its cell is the wider one. The face has rearranged under the bound molecule, in that 3 of its Cu–O bonds parted. The binding includes that, and no barrier to it was searched for. The layer is crowded, in that its weakest molecule gains 0.6 eV less than a lone one in r²SCAN+rVV10. Any one molecule's loss can relieve that, so a fast loss may only thin the layer. ", "r²SCAN+rVV10": 0.9, "rev-vdW-DF2": 0.96, "optB88-vdW": 0.97}, {"member": "BuSH [butanethiol]", "note": "C₄H₉S* + H₂ → BuSH + H*. In r²SCAN+rVV10 its products lie 0.52 eV above that top, which can matter more to its rate. Its cell is the wider one. ", "r²SCAN+rVV10": 1.17, "rev-vdW-DF2": 1.17, "optB88-vdW": 1.22}, {"member": "EtI [iodoethane]", "note": "C₂H₅* + H₂ → C₂H₆ + H*. Its cell is the wider one. ", "r²SCAN+rVV10": 0.5, "rev-vdW-DF2": 0.68, "optB88-vdW": 0.78}, {"member": "EtOH [ethanol]", "note": "C₂H₅O* + H₂ → EtOH + H*. Its cell is the wider one.", "r²SCAN+rVV10": 0.42, "rev-vdW-DF2": 0.46, "optB88-vdW": 0.51}, {"member": "EtSH [ethanethiol]", "note": "C₂H₅S* + H₂ → EtSH + H*. A stretch of its way has no located saddle, and a higher one may lie there. In r²SCAN+rVV10 its products lie 0.21 eV above that top, which can matter more to its rate. Its cell is the wider one. ", "r²SCAN+rVV10": 0.98, "rev-vdW-DF2": 1.0, "optB88-vdW": 1.04}, {"member": "Et₂S [diethyl sulfide]", "note": "C₄H₉S* + H₂ → Et₂S + H*. Its cell is the wider one.", "r²SCAN+rVV10": 0.47, "rev-vdW-DF2": 0.64, "optB88-vdW": 0.75}, {"member": "Hacac [acetylacetone (enol)]", "note": "C₅H₇O₂* + H₂ → Hacac + H*. Its cell is the wider one. ", "r²SCAN+rVV10": 0.47, "rev-vdW-DF2": 0.52, "optB88-vdW": 0.58}, {"member": "HexSH [hexanethiol]", "note": "C₆H₁₃S* + H₂ → HexSH + H*. In r²SCAN+rVV10 its products lie 0.67 eV above that top, which can matter more to its rate. Its cell is the wider one.", "r²SCAN+rVV10": 1.19, "rev-vdW-DF2": 1.18, "optB88-vdW": 1.22}, {"member": "Hthd [2,2,6,6-tetramethyl-3,5-heptanedione (enol)]", "note": "C₁₁H₁₉O₂* + H₂ → Hthd + H*. Its cell is the wider one. ", "r²SCAN+rVV10": 0.43, "rev-vdW-DF2": 0.37, "optB88-vdW": 0.4}, {"member": "IMe [1,3-dimethylimidazol-2-ylidene]", "note": "C₅H₇N₂* + H₂ → IMe + H*. A stretch of its way has no located saddle, and a higher one may lie there. Its cell is the wider one. The layer is crowded, in that its weakest molecule gains 0.6 eV less than a lone one in r²SCAN+rVV10. Any one molecule's loss can relieve that, so a fast loss may only thin the layer. ", "r²SCAN+rVV10": 0.7, "rev-vdW-DF2": 0.89, "optB88-vdW": 1.0}, {"member": "MeSH [methanethiol]", "note": "CH₃S* + H₂ → MeSH + H*. A stretch of its way has no located saddle, and a higher one may lie there. In r²SCAN+rVV10 its products lie 0.21 eV above that top, which can matter more to its rate. Its cell is the wider one. ", "r²SCAN+rVV10": 0.95, "rev-vdW-DF2": 0.97, "optB88-vdW": 1.01}, {"member": "OctPO₃H₂ [octylphosphonic acid]", "note": "C₈H₁₈O₃P* + H₂ → OctPO₃H₂ + H*. In r²SCAN+rVV10 its products lie 0.75 eV above that top, which can matter more to its rate. Its cell is the wider one. The layer is crowded, in that its weakest molecule gains 0.4 eV less than a lone one in r²SCAN+rVV10. Any one molecule's loss can relieve that, so a fast loss may only thin the layer. ", "r²SCAN+rVV10": 0.91, "rev-vdW-DF2": 0.96, "optB88-vdW": 1.04}, {"member": "PhSH [benzenethiol]", "note": "C₆H₅S* + H₂ → PhSH + H*. In r²SCAN+rVV10 its products lie 0.35 eV above that top, which can matter more to its rate. Its cell is the wider one. The layer is crowded, in that its weakest molecule gains 0.5 eV less than a lone one in r²SCAN+rVV10. Any one molecule's loss can relieve that, so a fast loss may only thin the layer.", "r²SCAN+rVV10": 0.96, "rev-vdW-DF2": 0.99, "optB88-vdW": 1.05}, {"member": "Si(nBu)(OH)₃ [butyltrihydroxysilane]", "note": "C₄H₁₁O₃Si* + H₂ → Si(nBu)(OH)₃ + H*. Its saddle is very loose, or another motion's. In r²SCAN+rVV10 its products lie 0.98 eV above that top, which can matter more to its rate. Its cell is the wider one. ", "r²SCAN+rVV10": 1.14, "rev-vdW-DF2": 1.23, "optB88-vdW": 1.22}, {"member": "SiMe₂(nOct)(NMe₂) [(dimethylamino)dimethyl(octyl)silane]", "note": "C₁₂H₂₈NSi* + H₂ → SiMe₂(nOct)(NMe₂) + H*. In r²SCAN+rVV10 its products lie 0.29 eV above that top, which can matter more to its rate. Its cell is the wider one.", "r²SCAN+rVV10": 0.42, "rev-vdW-DF2": 0.6, "optB88-vdW": 0.69}, {"member": "iPrOH [isopropanol]", "note": "C₃H₇O* + H₂ → iPrOH + H*. Its cell is the wider one. ", "r²SCAN+rVV10": 0.46, "rev-vdW-DF2": 0.48, "optB88-vdW": 0.54}, {"member": "pyridine", "note": "C₅H₄N* + H₂ → pyridine + H*. Its cell is the wider one.", "r²SCAN+rVV10": 0.7, "rev-vdW-DF2": 0.84, "optB88-vdW": 0.93}, {"member": "pyrrole", "note": "C₄H₄N* + H₂ → pyrrole + H*. Its cell is the wider one. The layer is crowded, in that its weakest molecule gains 0.3 eV less than a lone one in r²SCAN+rVV10. Any one molecule's loss can relieve that, so a fast loss may only thin the layer.", "r²SCAN+rVV10": 0.73, "rev-vdW-DF2": 0.81, "optB88-vdW": 0.86}, {"member": "tBuCOOH [pivalic acid]", "note": "C₅H₉O₂* + H₂ → tBuCOOH + H*. Its cell is the wider one. ", "r²SCAN+rVV10": 0.49, "rev-vdW-DF2": 0.56, "optB88-vdW": 0.64}, {"member": "thiophene", "note": "C₄H₃S* + H₂ → thiophene + H*. Its cell is the wider one. The layer is crowded, in that its weakest molecule gains 0.3 eV less than a lone one in r²SCAN+rVV10. Any one molecule's loss can relieve that, so a fast loss may only thin the layer.", "r²SCAN+rVV10": 0.98, "rev-vdW-DF2": 1.08, "optB88-vdW": 1.18}, {"member": "triazole [1,2,4-triazole]", "note": "C₂H₂N₃* + H₂ → triazole + H*. Another proposed path, which might be lower, came to nothing in DFT. A stretch of its way has no located saddle, and a higher one may lie there. Its top has no imaginary vibration among the atoms that were moved, so it's very flat, or needs more of the face to move. Where a top has no imaginary vibration, its softest one is taken as the reaction's. Its cell is the wider one. The layer is crowded, in that its weakest molecule gains 0.3 eV less than a lone one in r²SCAN+rVV10. Any one molecule's loss can relieve that, so a fast loss may only thin the layer. ", "r²SCAN+rVV10": 0.9, "rev-vdW-DF2": 0.95, "optB88-vdW": 0.96}]}, {"quantity": "the fastest reaction's barrier from the bound molecule, in eV"}, {"quantity": "the fastest reaction's effective free-energy barrier G at 250 °C and 10 Pa, in eV, such that its rate for a site is (kT/h) exp(−G/kT)"}]}